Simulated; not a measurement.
{"formula": "Ca3H5Cl", "space_group": "Cmcm", "property": "relaxed structure and formation energy", "method": {"name": "r²SCAN", "program": "dft", "known_error": "On compounds other than oxides and halides in our tests, it missed measured formation enthalpies by 0.06 eV per atom and volumes by 1.6% on average. Its competing phases and elements may have used any of our builds. Put on one zero, their energies agreed within 0.13 meV per atom in nine of ten, but about one magnetic run in fifty ended in another state."}, "notes": ["A learned potential took the relaxation's first steps, and DFT finished it. No distortion of lower symmetry was looked for, except any that an order of spins or orbitals brings, so the crystal may be unstable against one.", "The hull is built from a list of measured and predicted phases of these elements, in the same method. Most of those were relaxed by a learned potential and then loosely by DFT, which in a few left the potential's cell as it was.", "The formation energy leaves out zero-point energy, which matters with so much hydrogen.", "A label such as Ca1 counts that element's sites, in the structure's order.", "The formation energy is relative to fcc Ca, H₂ molecules and Cl₂ molecules.", "Our list of phases has no other structure of this formula, so none was compared.", "The gap in r²SCAN is typically 20 to 30% too narrow, by our tests."], "structure": {"cell": {"a": 3.733, "b": 12.44, "c": 10.644}, "sites": [["Ca", "4c", 0, 0.0805, 0.25], ["Ca", "8f", 0, 0.3758, 0.0427], ["H", "4a", 0, 0, 0], ["H", "8f", 0, 0.1933, 0.0694], ["H", "8f", 0, 0.4574, 0.64], ["Cl", "4c", 0, 0.8469, 0.25]], "relaxed_in": "r²SCAN", "before_relaxation": {"source": "a calculated one from the Alexandria database", "space_group": "Cmcm", "cell": {"a": 3.738, "b": 12.434, "c": 10.652}, "sites": [["Ca", "4c", 0, 0.0807, 0.25], ["Ca", "8f", 0, 0.3755, 0.0426], ["H", "4a", 0, 0, 0], ["H", "8f", 0, 0.1925, 0.069], ["H", "8f", 0, 0.4578, 0.6401], ["Cl", "4c", 0, 0.8454, 0.25]]}}, "values": {"formation_energy_eV_per_atom": -1.01, "energy_above_hull_meV_per_atom": 26, "cohesive_energy_eV_per_atom": 3.15, "band_gap_eV": 2.45, "gap_is_direct": false, "least_direct_gap_eV": 2.79, "density_g_per_cm3": 2.16, "volume_Å3_per_atom": 13.73, "magnetic_order": "none", "dimensions_of_bonding": 3, "is_polar": false, "nearest_neighbours_Å": {"Ca–H": 2.19, "H–H": 2.45, "Ca–Cl": 2.91}, "neighbours": {"Ca1": "8 H (4 at 2.25, 2 at 2.38 and 2 at 2.84 Å) and 1 Cl at 2.91 Å", "Ca2": "7 H at 2.19 to 2.47 Å and 2 Cl at 2.91 Å (Cl–Ca–Cl 80°)", "H1": "6 H (4 at 2.45 and 2 at 2.52 Å) and 6 Ca (4 at 2.47 and 2 at 2.84 Å)", "H2": "4 Ca (1 at 2.29 and 3 at 2.38 Å)", "H3": "4 Ca (1 at 2.19, 2 at 2.25 and 1 at 2.32 Å)", "Cl": "5 Ca at 2.91 Å"}, "shortest_distances_of_other_pairs_Å": {"Ca–Ca": 3.22}, "lowest_mixture_of_other_formulas": [{"formula": "Ca7H12Cl2", "space_group": "P-6", "share_of_atoms": 0.933, "formation_energy_eV_per_atom": -0.985, "structure_is_from": "the Materials Project"}, {"formula": "CaHCl", "space_group": "P4/nmm", "share_of_atoms": 0.067, "formation_energy_eV_per_atom": -1.748, "structure_is_from": "the Materials Project"}], "energy_above_that_mixture_meV_per_atom": 26}, "notes_on_the_results": {"notes": ["Through its 8 H and 1 Cl, Ca1 shares faces with 8 Ca, edges with 2 Ca, and corners with 4 Ca. Through its 7 H and 2 Cl, Ca2 shares faces with 7 Ca, edges with 3 Ca, and corners with 5 Ca.", "The relaxed crystal is itself among the listed phases, one from Alexandria.", "No moments survive from a start with parallel spins.", "The band gap is indirect, from the zone-boundary point k = (0, 1, 0) to a point near k = (0.5, 0, 0). The least direct gap lies at Γ. Here k is in the reciprocal axes of the conventional cell."]}, "run_times": {"relaxation_and_ground_state": ["The learned potential PET-MAD, first guess at the structure, which DFT may not use (18 atoms): 11 s on 4 vCPUs (Intel Xeon).", "r²SCAN single point, 2 runs (18 atoms): 13 s (48 k-points, spin-polarised) and 22 s (180 k-points) on 4 vCPUs.", "r²SCAN relaxation (18 atoms, 48 k-points, 5 steps): 7 s on 16 vCPUs (AMD EPYC).", "r²SCAN single point with band energies (18 atoms, 48 k-points, bands at 70 k-points): 7 s on 16 vCPUs (AMD EPYC).", "r²SCAN single point with band energies (18 atoms, 48 k-points, bands at 15 k-points): 19 s on 4 vCPUs (Intel Xeon).", "Together these used 8.1 vCPU-minutes."]}}